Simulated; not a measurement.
{"formula": "Ba2Co2ClF7", "space_group": "P2_1/m", "property": "electronic permittivity and Born charges", "method": {"name": "HSE06 perturbation theory, with the ions held, on the structure from r²SCAN+U (U = 2.3 eV on Co), in its magnetic order", "program": "dft", "known_error": "In our tests of HSE06 on 15 magnetic insulators, beside four in which it gave no value or didn't finish, the electronic permittivity was typically 6% from the measured one, and no crystal's mean error was much over 10%, except in two compounds of Eu, whose values were 20 and 51% too high."}, "notes": ["The indices and the reflectance, at normal incidence, hold well below the gap and above the vibrations, and the polarisability is by Clausius and Mossotti's relation. A single permittivity is a mean over directions, and the single index and the reflectance follow from the mean electronic permittivity. The principal indices are listed lowest first, and the birefringence is their spread.", "Tensors have x along a and y in the plane of a and b, and a Born tensor is that of the atom at its site's listed position, with a row for each direction of the field. An element's sites are numbered in the structure's order.", "The structure's stability wasn't tested in HSE06.", "The remaining notes are on the crystal's structure and ground state.", "In our tests on five chlorides and bromides, the gap in r²SCAN with a U was up to 1.5 eV too narrow. We have tested no fluoride, whose gap may be several eV too narrow.", "r²SCAN+U can choose the wrong magnetic order, or give one to a crystal that really has none."], "values": {"electronic_permittivity": 2.55, "refractive_index": 1.6, "principal_refractive_indices": [1.57, 1.596, 1.62], "birefringence": 0.05, "reflectance_below_the_gap": 0.053, "electronic_polarisability_Å3_per_formula_unit": 15.5, "electronic_permittivity_tensor": [[2.47, 0, -0.04], [0, 2.55, 0], [-0.04, 0, 2.61]], "born_charges_e": [{"site": "Ba1", "mean": 2.66, "tensor": [[2.62, 0, 0], [0, 2.77, 0], [0.01, 0, 2.58]]}, {"site": "Ba2", "mean": 2.73, "tensor": [[2.56, 0, -0.04], [0, 2.8, 0], [-0.03, 0, 2.82]]}, {"site": "Co1", "mean": 2.21, "tensor": [[2.18, 0, 0.02], [0, 2.17, 0], [-0.15, 0, 2.27]]}, {"site": "Co2", "mean": 2.21, "tensor": [[2.1, 0, -0.09], [0, 2.22, 0], [0.05, 0, 2.3]]}, {"site": "Cl", "mean": -1.09, "tensor": [[-0.95, 0, 0.12], [0, -0.96, 0], [0.11, 0, -1.36]]}, {"site": "F1", "mean": -1.26, "tensor": [[-0.9, 0, 0.28], [0, -1.12, 0], [0.3, 0, -1.76]]}, {"site": "F2", "mean": -1.26, "tensor": [[-1.23, -0.11, 0.02], [-0.11, -1.29, 0.07], [-0.04, 0.01, -1.24]]}, {"site": "F3", "mean": -1.27, "tensor": [[-1.32, -0.06, -0.04], [-0.02, -1.29, -0.09], [0.02, -0.05, -1.21]]}, {"site": "F4", "mean": -1.19, "tensor": [[-1.25, -0.34, -0.12], [-0.38, -1.35, -0.11], [-0.12, -0.1, -0.97]]}]}, "structure": {"cell": {"a": 7.666, "b": 5.815, "c": 8.943, "beta": 106.96}, "sites": [["Ba", "2e", 0.1662, 0.25, 0.4109], ["Ba", "2e", 0.204, 0.25, 0.9275], ["Co", "2e", 0.6725, 0.25, 0.2664], ["Co", "2e", 0.6859, 0.25, 0.8266], ["Cl", "2e", 0.6212, 0.25, 0.5318], ["F", "2e", 0.7537, 0.25, 0.0672], ["F", "4f", 0.126, 0.5055, 0.159], ["F", "4f", 0.1396, 0.4997, 0.6545], ["F", "4f", 0.4927, 0.0023, 0.1669]], "relaxed_in": "r²SCAN+U (U = 2.3 eV on Co)", "starting_structure": "a measured one from the Crystallography Open Database"}, "ground_state": {"method": "r²SCAN+U", "program": "dft", "energy_above_hull_meV_per_atom": 0, "magnetic_order": "ferrimagnetic"}, "notes_on_the_results": {"notes": ["The remaining notes are on the crystal's structure and ground state.", "Its opposed Co moments are equal, as in an antiferromagnet, and it counts as ferrimagnetic only because no symmetry relates their sites."]}, "run_times": {"this_property": ["HSE06 single point (24 atoms, 8 k-points, spin-polarised): 3.7 min on 16 vCPUs (AMD EPYC).", "HSE06 DFPT permittivity and Born charges with their ground state (24 atoms, 8 k-points, further k-points of its own for the field's response, spin-polarised): 4.7 min on 32 vCPUs (AMD EPYC).", "Together these used 3.5 vCPU-hours."]}}